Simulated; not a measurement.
{"formula": "Ca5Ge3O", "space_group": "I4/mcm", "property": "magnetic moments under pressure", "method": {"name": "r²SCAN, from cells of slightly less and more volume with the shape and atoms relaxed, at 0 K", "program": "dft", "known_error": "In our tests of r²SCAN on three strongly magnetic metals, the net moment's fall with pressure was within 12% of the measured one in two of them, but three times too small in YFe₂, and in 29 crystals whose d ln m/d ln V was 1 or more, another meta-GGA found no magnetic order in half, and typically differed by a factor of two in the rest."}, "caution": "The crystal's structure or ground state is in some doubt; see the notes after the results.", "structure": {"cell": {"a": 7.753, "c": 14.647}, "sites": [["Ca", "4c", 0, 0, 0], ["Ca", "16l", 0.1572, 0.6572, 0.1579], ["Ge", "4a", 0, 0, 0.25], ["Ge", "8h", 0.387, 0.887, 0], ["O", "4b", 0, 0.5, 0.25]], "relaxed_in": "r²SCAN", "starting_structure": "a calculated one from the Alexandria database"}, "values": {"log_moment_slope_with_log_volume": 0.59, "hydrostatic_bulk_modulus_GPa": 41.3}, "ground_state": {"method": "r²SCAN", "program": "dft", "energy_above_hull_meV_per_atom": 99, "magnetic_order": "antiferromagnetic"}, "notes_on_the_results": {"notes": ["With 2% less and more volume (steps of 0.02 in ln V), and the shape and atoms relaxed, in the same magnetic order, the pressure changes by +0.86 and −0.79 GPa, which is a bulk modulus of 41.3 GPa. Each 1% of volume changes a by 0.31% and c by 0.37%.", "The integral of the spin density's size, which is 0.16 μB per atom, changes by −1.16% when squeezed and by +1.20% when stretched, so d ln m/d ln V is 0.59.", "The remaining notes are on the crystal's structure and ground state.", "Only some starts reach its moments, and DFT often gives such a metal moments that the real one lacks, so this one's may not be real."]}, "run_times": {"this_property": ["r²SCAN relaxation in a fixed cell, 5 runs (36 atoms, 100 k-points, spin-polarised): from 50 s (1 step) to 88 s (4 steps) on 16 vCPUs (AMD EPYC), summing to 5.8 min."]}}